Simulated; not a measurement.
{"formula": "YIn4Br7", "space_group": "C2/m", "property": "spin–orbit splittings at the band edges", "method": {"name": "r²SCAN with spin–orbit coupling", "program": "dft", "known_error": "In our tests on 11 semiconductors with no atom heavier than tellurium, r²SCAN's split-off energies were typically 5% under the measured ones (in Carrier and Wei, arXiv:cond-mat/0403409), while its gaps are usually too narrow, and its spin splittings have had only one test against measurement (Sakano et al., arXiv:1205.3005)."}, "notes": ["The bands, and so the gap, were made self-consistent with spin–orbit coupling, with no atom moved.", "The crystal has an inversion, which with time reversal keeps every level twofold, so no band's spins are split.", "Coordinates of k are in the reciprocal axes of the conventional cell.", "The remaining notes are on the crystal's structure and ground state.", "The gap of a halide in r²SCAN+rVV10 is typically 25 to 35% too narrow, by our tests."], "values": {"r²SCAN_gap_without_the_coupling_eV": 2.25, "r²SCAN_gap_with_the_coupling_eV": 2.22, "valence_top_at": "near k = (0, 0.46, 0.01)", "conduction_bottom_at": "zone-boundary point k = (0, 0, 0.5)", "valence_spin_splitting_meV": 0, "valence_spin_splitting_coefficient_α_eV_Å": 0, "conduction_spin_splitting_meV": 0, "conduction_spin_splitting_coefficient_α_eV_Å": 0}, "structure": {"cell": {"a": 20.14, "b": 5.493, "c": 7.529, "beta": 105.64}, "sites": [["Y", "2a", 0, 0, 0], ["In", "4i", 0.302, 0, 0.7702], ["In", "4i", 0.4204, 0, 0.3653], ["Br", "2b", 0, 0.5, 0], ["Br", "4i", 0.0801, 0, 0.3614], ["Br", "4i", 0.1217, 0, 0.8889], ["Br", "4i", 0.2757, 0, 0.3487]], "relaxed_in": "r²SCAN+rVV10", "starting_structure": "a calculated one from the Alexandria database"}, "ground_state": {"method": "r²SCAN+rVV10", "program": "dft", "energy_above_hull_meV_per_atom": 52, "magnetic_order": "none"}, "notes_on_the_results": {"notes": ["Without the coupling, neither edge is a threefold level that lies clear of the other bands, so no split-off energy is given."]}, "run_times": {"this_property": ["r²SCAN single point (12 atoms, 24 k-points): 6 s on 4 vCPUs (Intel Xeon).", "r²SCAN single point (12 atoms, 120 k-points): 6 s on 16 vCPUs (Intel Xeon).", "r²SCAN single point with band energies (12 atoms, 24 k-points, bands at 67 k-points): 12 s on 16 vCPUs (Intel Xeon).", "r²SCAN single point with band energies (12 atoms, 24 k-points, bands at 20 k-points): 10 s on 4 vCPUs (Intel Xeon).", "r²SCAN+SOC single point with band energies (12 atoms, 24 k-points, with a search for the band edges over many further k-points): 21 s on 16 vCPUs (Intel Xeon).", "Together these used 11 vCPU-minutes."]}}